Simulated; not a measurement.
{"step": "TaNI4* → TaNI3* + I*", "face": "ε-TaN(10-11)", "about": "Part of a network of reactions for the thermal atomic layer deposition of TaN on itself. The slab was cut from the crystal at rev-vdW-DF2's lattice (a = 5.210, c = 2.913 Å), and is 9.2 Å thick, with its lowest 58% of atoms held and N outermost. In rev-vdW-DF2 it had the lowest surface energy of 12 endings with the film's own formula, of 4 low-index faces that aren't polar, each in its smallest cell. In rev-vdW-DF2's tests of this slab with Cl, CO and an adatom, a finer k-mesh than the energies' moved an energy of adsorption by up to 0.02 eV (0.7%), a wider cell (where the site was the same) by 0.006 eV (0.3%), and more held layers by 0.03 eV (1.1%), where the percentages are of those energies' mean size. Vibrations are taken on a rigid slab, so by the reduced mass the stretch of a bond to one of its N, other than H's, can be a quarter or more too low. The film is taken to be this form of the crystal, though it may grow in another, or be amorphous.", "method": "Plane-wave PAW DFT in our DFT code. rev-vdW-DF2 made the structures and vibrations, from starts that learned potentials proposed, and r²SCAN+rVV10, optB88-vdW and RPBE are single points on those structures. optB88-vdW is close kin to rev-vdW-DF2, so their agreement shows little, and RPBE has no dispersion, so it binds large fragments too weakly. A star marks what is adsorbed. Each fragment is alone in its cell on a clean face, where a film that grows is crowded and rough. Energies are electronic, with no zero-point energy unless they say so. The slab is Ta48N48, with its lowest 56 atoms held, in a cell of 1.12 nm² by 27.5 Å, with a dipole correction. Its k-mesh is 2×2 shifted for structures and 3×3 shifted for energies, which are extrapolated from a Gaussian smearing of 0.2 eV. Each energy had a search for lower electronic states. rev-vdW-DF2's also tested for a magnet, and the other methods have spin only where it found one. Wavenumbers are with the slab held still, so by the reduced mass the stretch of a bond to one of its atoms is too low, by up to about half where that atom is much the lighter. Reactants and products are each at their lowest found, and apart, from runs that aren't among those timed here. Atoms count as bonded within 1.22 times the sum of their covalent radii plus 0.1 Å, and hollows of different stacking aren't told apart.", "search": "The learned potential PET-MAD began 18 scans and 40 guesses with the bonds half made, and refined the lowest, which it also tried at 24 other places. Another learned potential climbed from 32 copies of the lowest tops. DFT tried 2 of the lowest paths, and a lower one may exist. Moves between sites and conformers are taken to be faster than the step. One calculator jumped between all these structures, which is the likely cause of any warning on its trajectory's energy.", "known_errors": ["Against 15 barriers of small molecules on Ru, Rh, Ir and NiAl, derived from measurements (three are those of functionals that match molecular beams, one of them RPBE), the mean absolute error was 0.41 eV (46% of the mean size) in rev-vdW-DF2, 0.50 (55%) in r²SCAN+rVV10, 0.35 (39%) in optB88-vdW and 0.16 (18%) in RPBE. On average rev-vdW-DF2 put the 7 from the gas 0.56 eV (77%) too low, the 5 splittings on the surface 0.29 eV (31%) too low and the 3 recombinations 0.28 eV (22%) too high. In rev-vdW-DF2, 29 differences between them of over 0.2 eV (0.87 on average) were 58% off, and 86% had the right sign. So rev-vdW-DF2 missed our pass mark (0.2 eV and 25%, with differences under 50% off and 85% right in sign). RPBE met it. Trends between faces are barely tested. No measured case had a halogen, a precursor or a large ligand, or was on Mo or a silicide.", "In all 26 whole reactions that were checked against tabulated enthalpies (of metal halides, carbonyls and RuO₄), all four methods put the way from the gaseous precursor to the film too far uphill, by a mean 1.6 to 1.9 eV a molecule (47% to 57% of the mean size). Their spread doesn't show this error, and how it's shared among the steps is unknown.", "A random 162 steps were searched again on PET-MAD alone, about three times as hard and from another seed. In rev-vdW-DF2 its top was over 0.1 eV lower (about 14% of a typical barrier) in 24, and that much higher in 11. Only 10 of the lower ones were converged saddles that lead to the products, and those were at most 0.5 eV lower.", "As a test of the program alone, VASP made r²SCAN+rVV10 single points on the same structures for 1099 steps of smaller fragments without spin. Its barriers differed from our DFT code's by a mean 0.004 eV (0.6% of their mean size), and by at most 0.03."], "outcome": "The top is a saddle that was converged on DFT's forces, with a negative curvature along its mode. DFT relaxations from its two sides gave the structures before and after it. Those could stop at 0.05 eV/Å, so either may be a shelf and no true minimum.", "top_above_the_reactants_eV": {"rev-vdW-DF2": 0.01, "r²SCAN+rVV10": 0.01, "optB88-vdW": 0.01, "RPBE": 0.0, "range": "0.01 eV, of values near zero (0.00 eV without RPBE)"}, "reaction_energy_eV": {"rev-vdW-DF2": -1.4, "r²SCAN+rVV10": -1.51, "optB88-vdW": -1.37, "RPBE": -1.52, "range": "0.15 eV, 10% of their mean size (0.14 eV without RPBE)", "signs": "agree"}, "rates": {"about": "By transition-state theory, at kT/h over the highest in free energy of the top and the two sides, with no tunnelling, diffusion or count of equivalent paths. Where two fragments meet, a constant is per site, and is to be multiplied by both coverages. The adsorbate's atoms vibrate harmonically on a rigid slab, with imaginary modes and those under 50 cm⁻¹ raised to that, which understates the entropy of what is loosely bound.", "°C": [200, 300, 400], "forward": {"rev-vdW-DF2_zero_point_change_to_the_top_eV": 0.0, "rev-vdW-DF2_prefactor_over_the_top_at_300_°C_per_s": "1.7e+12", "log10_rate_constant_per_s": {"rev-vdW-DF2": [12.2, 12.2, 12.2], "r²SCAN+rVV10": [12.2, 12.2, 12.2], "optB88-vdW": [12.2, 12.2, 12.2], "RPBE": [12.2, 12.3, 12.3], "range": [0.0, 0.1, 0.1], "range_without_RPBE": [0.0, 0.0, 0.0]}}, "backward": {"rev-vdW-DF2_zero_point_change_to_the_top_eV": 0.0, "rev-vdW-DF2_prefactor_over_the_top_at_300_°C_per_s": "1.9e+12", "log10_rate_constant_per_s": {"rev-vdW-DF2": [-2.6, 0.0, 1.8], "r²SCAN+rVV10": [-3.8, -1.0, 1.0], "optB88-vdW": [-2.4, 0.2, 2.0], "RPBE": [-3.9, -1.1, 0.9], "range": [1.5, 1.3, 1.1], "range_without_RPBE": [1.4, 1.2, 1.0]}}}, "in_rev-vdW-DF2": {"apart": {"TaNI4*": "Ta to 1 N and 2 Ta; I to 2 Ta; I to 1 Ta (×2); N to 2 Ta", "TaNI3*": "Ta to 1 N and 2 Ta; I to 1 Ta; I to 2 Ta; N to 2 Ta", "I*": "I to 2 Ta"}, "along_the_path": {"before": {"eV_against_the_top_on_the_structures_mesh": 0.0, "parting_Ta1–I4_Å": 3.17, "bonded": "Ta to 1 N and 2 Ta; I to 2 Ta; I to 1 Ta (×2); N to 2 Ta"}, "top": {"eV_against_the_top_on_the_structures_mesh": 0.0, "parting_Ta1–I4_Å": 3.4, "bonded": "Ta to 1 N and 2 Ta; I to 2 Ta; I to 1 Ta (×2); N to 2 Ta"}, "after": {"eV_against_the_top_on_the_structures_mesh": -0.43, "parting_Ta1–I4_Å": 5.29, "bonded": "Ta to 1 N and 2 Ta; I to 2 Ta; I to 1 Ta; I to 3 Ta; N to 2 Ta"}}, "at_the_top": {"bonds_to_the_slab_Å": {"Ta1–N(s)": [2.06], "Ta1–Ta(s)": [2.88, 2.92], "I2–Ta(s)": [2.83, 3.38], "I3–Ta(s)": [2.89], "I4–Ta(s)": [2.77], "N6–Ta(s)": [2.11, 2.15]}, "own_bonds_Å": {"Ta1–I2": 3.12, "Ta1–I3": 2.9, "Ta1–I4": 3.4, "Ta1–I5": 2.75, "Ta1–N6": 1.89}, "bader_charge_e": -1.41, "bader_charges_e": {"Ta1": 1.79, "I2": -0.46, "I3": -0.4, "I4": -0.43, "I5": -0.51, "N6": -1.4}, "work_function_eV": {"clean": 4.28, "with_it": 5.08}, "d_band_centre_of_the_bonded_atoms_when_clean_eV": 0.88, "largest_move_of_a_slab_atom_Å": 0.17, "wavenumbers_cm-1": "18i 29 37 43 46 54 67 75 86 104 114 120 128 135 205 351 468 740", "structure_Å": "Ta1 0.00 0.00 1.67; I2 2.67 1.60 1.90; I3 -2.57 1.24 2.17; I4 2.38 -2.40 2.05; I5 0.20 -0.31 4.40; N6 -0.89 -1.27 0.60; Ta(s) 1.37 0.21 -0.89; Ta(s) -1.91 0.28 -0.47; N(s) -0.14 1.29 0.08; Ta(s) 3.57 2.83 -0.49; Ta(s) 3.54 -2.36 -0.47; Ta(s) -0.53 -2.37 -1.16"}}, "run_times": ["a search for a fragment's poses with the learned potential PET-MAD (102 atoms): 895 s on 16 vCPUs (AMD EPYC).", "a search for a step's saddles with the learned potential PET-MAD (102 atoms): 1,526 s on 16 vCPUs (AMD EPYC).", "rev-vdW-DF2 search for a saddle and its ends in our DFT code, with the learned potential PET-MAD choosing the steps (102 atoms): 908 s on 16 vCPUs (AMD EPYC).", "rev-vdW-DF2 relaxation of a slab in our DFT code (96 atoms): 72 s on 16 vCPUs (AMD EPYC).", "rev-vdW-DF2 single point on a slab in our DFT code, with a search for lower electronic states, 3 runs (96 to 102 atoms): 88 to 2,252 s each on 16 vCPUs (AMD EPYC, Intel Xeon).", "r²SCAN+rVV10 single point on a slab in our DFT code, with a search for lower electronic states, 2 runs (96 to 102 atoms): 261 to 280 s each on 16 vCPUs (AMD EPYC).", "optB88-vdW single point on a slab in our DFT code, with a search for lower electronic states, 2 runs (96 to 102 atoms): 122 to 127 s each on 16 vCPUs (AMD EPYC, Intel Xeon).", "RPBE single point on a slab in our DFT code, with a search for lower electronic states, 2 runs (96 to 102 atoms): 97 to 103 s each on 16 vCPUs (AMD EPYC, Intel Xeon).", "searches for saddles and their ends with a learned potential, and not DFT (102 atoms): 40 s on one shared H100.", "rev-vdW-DF2 force constants of an adsorbate by finite differences in our DFT code (102 atoms): 814 s on 16 vCPUs (AMD EPYC)."]}